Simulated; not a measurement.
{"formula": "Cd2TeS", "space_group": "P-4m2", "property": "Pockels effect", "method": {"name": "r²SCAN perturbation theory for χ⁽²⁾, the Raman tensors and the Born charges, and r²SCAN+rVV10 finite displacements for the vibrations at Γ, in a clamped cell at 0 K and at low optical frequency", "program": "The DFT code, with our own scripts for combining those by Veithen, Gonze and Ghosez's formula", "known_error": "In our tests on three crystals whose gaps in r²SCAN are under 1.5 eV, CdSe's r was 0.9 times the measured one, GaAs's 1.4 times, and CuCl's had the wrong sign."}, "notes": ["r is in Voigt's notation, with x, y and z along a, b and c. Symmetry gives the entries that aren't listed, and all change sign in the inverted crystal.", "Each largest value is over all polarisations of the light and directions of the field. The field's sense, which isn't given, is the one that makes r positive, and its parts' signs follow that.", "A field E changes the refractive index n by −n³rE/2.", "The values leave out spin–orbit coupling.", "The remaining notes are on the crystal's structure and ground state.", "Without spin–orbit coupling, a narrow gap in r²SCAN+rVV10 of a compound of Sb, Te, Hg or Tl can be too wide as well as too narrow.", "With spin–orbit coupling a gap in r²SCAN+rVV10 is usually too narrow, so it needn't be nearer the real one than the gap without."], "caution": "The crystal's structure or ground state is in some doubt; see the notes after the results.", "values": {"largest_r_pm_per_V": 4.04, "largest_n3r_pm_per_V": 69.6, "largest_n3r_over_the_permittivity_along_the_field_pm_per_V": 6.85, "of_the_largest_r": {"light_polarised": "at θ = 53° from z and φ = 0° from x", "field": "at θ = 58° from z and φ = 0° from x", "electrons_part_pm_per_V": 3.13, "ions_part_pm_per_V": 0.91, "clamped_permittivity_along_the_field": 10.2, "vibrations_that_give_most": [{"frequency_cm-1": 239, "part_pm_per_V": 0.44, "kinetic_energy": "83% on S and 15% on Cd"}, {"frequency_cm-1": 150, "part_pm_per_V": 0.23, "kinetic_energy": "50% on Te and 49% on Cd"}, {"frequency_cm-1": 234, "part_pm_per_V": 0.22, "kinetic_energy": "92% on S"}]}, "r_pm_per_V": {"r51": -3.58, "r13": -3.32}, "electrons_parts_pm_per_V": {"r51": -2.73, "r13": -2.7}, "ions_parts_pm_per_V": {"r51": -0.85, "r13": -0.62}, "refractive_indices_for_light_polarised": {"across c": 2.587, "along c": 2.573}}, "structure": {"cell": {"a": 4.388, "c": 6.136}, "sites": [["Cd", "2g", 0, 0.5, 0.2806], ["Te", "1a", 0, 0, 0], ["S", "1c", 0.5, 0.5, 0.5]], "relaxed_in": "r²SCAN+rVV10", "starting_structure": "a calculated one from the Open Quantum Materials Database"}, "ground_state": {"method": "r²SCAN+rVV10", "program": "dft", "energy_above_hull_meV_per_atom": 39, "magnetic_order": "none"}, "notes_on_the_results": {"notes": ["The electrons' response keeps r²SCAN's own gap, which is about 1.0 eV on its k-mesh, though a mesh can miss the band edges. The cell is clamped, as above its acoustic resonances, so the part that a piezoelectric strain adds is left out.", "The product n³r is largest for about the same light and field as r.", "The ratio of n³r to the clamped permittivity along the field is largest for about the same light and field as r.", "The remaining notes are on the crystal's structure and ground state.", "Another structure of this formula, one from Alexandria in space group I-42d, lies 19 meV per atom below the crystal."]}, "run_times": {"this_property": ["r²SCAN DFPT Raman tensors and χ⁽²⁾ with their ground state (4 atoms, 144 k-points, 1,296-point k-mesh for the density and further k-points of its own for the field's response): 2.2 min on 16 vCPUs (AMD EPYC).", "r²SCAN+rVV10 finite-difference Γ-point phonons with their ground state (4 atoms, 245 k-points): 22 s on 16 vCPUs (AMD EPYC).", "r²SCAN DFPT permittivity and Born charges with their ground state (4 atoms, 245 k-points, 700-point k-mesh for the density and further k-points of its own for the field's response): 52 s on 4 vCPUs (AMD EPYC).", "Together these used 44 vCPU-minutes."]}}